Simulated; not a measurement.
{"property": "core-level binding energies and their shifts (XPS)", "surface": "bare Co(0001)", "species": "CoCp2 (bis(cyclopentadienyl)cobalt), adsorbed whole. Its Co is bonded to 4 Co of the surface; 1 of its C is bonded to 2 Co of the surface; 1 of its C is bonded to 3 Co of the surface; 4 of its C are each bonded to 1 Co of the surface; 1 of its H is bonded to 1 Co of the surface. Within the adsorbate 6 Co–C bonds opened.", "structure_from": "r²SCAN+rVV10 in our DFT code relaxed it, after a search with a learned potential. It's the lowest structure found in which the adsorbate stays whole, but the search also met a lower product of a reaction. In that functional it lies at -1.93 eV from the clean slab and the free adsorbate.", "series": ["Core levels after adsorption of compounds of Co on bare Co(0001), changing the ligands", "Core levels after adsorption of the compounds MCp2 on bare Co(0001), changing the central atom M", "Core levels after adsorption of CoCp2 on the close-packed faces of bare metals, changing the metal", "Core levels after adsorption of CoCp2 on the metals, nitrides and oxides that meet in selective deposition, changing the surface"], "slab": "The slab was cut from the bulk crystal, with 4 atomic layers. The lowest 2 are held at the bulk's places. Here its cell has 65 Co, 10 C and 10 H in all, on 0.84 nm², which makes 1.19 of the added species per nm².", "definition": "A binding energy is the energy that takes one electron out of that atom's core shell, with the other electrons relaxed and the nuclei held, as in the main line of an X-ray photoelectron spectrum (XPS). It counts from the Fermi level. For a shift from a gas, the clean face's work function is added. A shift is this line less the other, so that a positive one is a higher binding energy. Its initial-state part is the change in the depth of the shell's Kohn–Sham level without a hole, and its final-state part is the rest, which is negative where the hole is better screened. Satellites, multiplets and vibrations are left out.", "method": "Plane-wave PAW DFT in VASP 6.6.1, in r²SCAN, RPBE and PBEsol, all on that one structure, with a cutoff of 450 eV, real-space projectors, Gaussian smearing of 0.15 eV, a shifted 3×3 mesh, and the Coulomb kernel cut off across the vacuum. The PAW files are Co, C and H. Each energy is the difference of two self-consistent total energies, with and without the hole (ΔSCF). The hole is spherical and has no spin, and the rest of the core is frozen. The runs are spin-polarised, with a free moment. The electron goes to the Fermi level. Our own classical correction, for a charge and its mirror image with the calculated dipole, takes out the repulsion of the hole's periodic images. Charges are Bader's, from critic2, and count the hole's own. They're only a rough guide to a shift, since a hole makes its atom's basin swell, and the border between two atoms of one element moves easily. So a species' gain of Bader electrons overstates what the hole draws from the slab, most of all where its atom is bonded to the surface. A bond here is a distance within about 0.4 Å of the sum of two covalent radii.", "scale": "The calculation gives only differences, so each functional is made to match one measured line of each element, which no shift depends on: Co 2p3/2 at 778.06 eV from the Fermi level in CoTe₂ (as given by Shelke et al., 2025); C 1s at 290.84 eV in CH4 gas (as given by Wang and Chong, 2025).", "known_errors": "Our lab check was on faces of metals, clean and with atoms or small molecules. r²SCAN missed 19 measured shifts of the substrate's own top atoms by 0.07 eV on average, or 20% of their mean size (RPBE by 0.06 eV and PBEsol by 0.06 eV), and by 0.1 at most, and had the right sign in 15 of the 15 of 0.2 eV or more. It missed 34 binding energies by 0.20 eV on average, or 0.05% (RPBE by 0.26 eV and PBEsol by 0.27 eV), and by 0.7 at most. In a change of those from one species or surface to another it missed by 0.29 eV, or 23% of the changes' mean size. That met our own marks. It had no case like this one, with such a species on this sort of substrate, so these values' errors may be larger. A transition metal's own line in a compound is less sure: r²SCAN missed 6 measured shifts of Ti, Cr, Fe and Co between gases by 0.45 eV on average, or 18% (HSE06 by 0.30 eV). The scale of Co is set in a metallic crystal, and carries over to other materials less well. On such scales r²SCAN's binding energies of gases were off from measurements by -0.1 to +0.1 eV for Sn, -1.2 to -0.3 eV for Ti, -1.1 to -0.3 eV for Cr, +0.3 to +0.4 eV for Fe and +0.2 to +0.9 eV for Co (at most 0.3%), and no other element was tested. A distance between such a line and another element's has that error too, and shifts between like compounds should be surer. On the molecules by which we chose the PAW files, r²SCAN's shifts differed on average from those of all-electron PySCF, whose whole core relaxes, by 0.04 eV for Co (5%; 2 molecules; 0.17 eV in the final-state part alone) and 0.05 eV for C (1%; 10 molecules; 0.03 eV in the final-state part alone). In tests on Al, Cu or Ru, a line moved by 0.02 eV on average and 0.07 at most with the holes twice as far apart, at the same coverage (6 holes, in PBEsol); by 0.01 eV on average and 0.02 at most with a finer k-mesh (6 holes, in PBEsol); by 0.04 eV on average and 0.14 at most with a cutoff of 600 eV and exact projectors (6 holes, in r²SCAN). At the top of a tall species the holes' distance moved one by 0.11 eV. No thicker slab of a metal was tested. No shift of a surface species from a free molecule was checked against measurements, and such a one also has the error of the face's vacuum level. The lines are for this coverage, and include the field of the species in the other cells. In three PBEsol tests outside metals, a quarter of the coverage moved a line by 0.14 to 0.37 eV, or 14 to 27% of the species' change to the vacuum level. A line also depends on its structure: bonds 0.02 Å shorter moved one molecule's Hf 4f by 0.22 eV.", "doubts_on_the_structure": ["It counts as whole, but has 7 Co–C bonds stretched by over 18%, and so has gone part of the way to a reaction."], "not_calculated": "The lines of 1 further sort of atom in or beside the species.", "substrate": {"about": "Its own lines are of a hole in a supercell of 36 atoms of the bulk crystal, at the slab's calculated lattice. The scales' crystals have lattices of their own, so even a pure metal's line can differ a little from the one that sets its scale.", "binding_energy_eV": {"Co 2p3/2": {"r²SCAN": 778.42, "RPBE": 778.29, "PBEsol": 778.35}}, "clean_face's_work_function_eV": {"r²SCAN": 5.01, "RPBE": 4.78, "PBEsol": 5.1}, "work_function_with_the_species_in_r²SCAN_eV": 3.62}, "lines": [{"line": "Co 2p3/2", "atom": "Co1", "which_is": "Co in CoCp2, bonded to 2 C, and to 4 Co of the surface", "atoms_like_it_with_itself": 1, "bond_lengths_ang": {"C": [2.12, 2.15], "surface Co": [2.26, 2.3, 2.6, 2.66]}, "height_over_the_clean_face's_outermost_heavy_atom_ang": 1.8, "doubt": "The atom has a moment, so its measured line is split by the hole's spin, and this is only about the mean of those parts.", "binding_energy_eV": {"r²SCAN": 777.95, "RPBE": 777.66, "PBEsol": 777.71}, "shifts": [{"from": "the substrate's own line", "eV": {"r²SCAN": -0.47, "RPBE": -0.63, "PBEsol": -0.64}, "initial-state_part_in_r²SCAN_eV": -0.3, "final-state_part_in_r²SCAN_eV": -0.17}, {"from": "free CoCp(CO)2's Co bonded to 7 C", "eV": {"r²SCAN": -3.51, "RPBE": -3.89, "PBEsol": -3.62}, "initial-state_part_in_r²SCAN_eV": 0.34, "final-state_part_in_r²SCAN_eV": -3.85}], "in_r²SCAN": {"bader_charge_without_and_with_the_hole_e": [0.44, 0.25], "species'_gain_of_bader_electrons_with_the_hole": 1.1, "moment_without_and_with_the_hole_muB": [1.96, 0.53], "correction_for_the_hole's_images_already_included_eV": 0.0}}, {"line": "C 1s", "atom": "C2", "which_is": "C in CoCp2, bonded to H and 2 C, and to 3 Co of the surface", "atoms_like_it_with_itself": 1, "bond_lengths_ang": {"H": [1.11], "C": [1.45, 1.45], "surface Co": [2.22, 2.29, 2.4]}, "height_over_the_clean_face's_outermost_heavy_atom_ang": 1.9, "binding_energy_eV": {"r²SCAN": 284.56, "RPBE": 284.57, "PBEsol": 284.67}, "shifts": [{"from": "free CH4's C bonded to 4 H", "eV": {"r²SCAN": -1.26, "RPBE": -1.49, "PBEsol": -1.07}, "initial-state_part_in_r²SCAN_eV": 2.87, "final-state_part_in_r²SCAN_eV": -4.13}], "in_r²SCAN": {"bader_charge_without_and_with_the_hole_e": [-0.26, -1.23], "species'_gain_of_bader_electrons_with_the_hole": 0.79, "correction_for_the_hole's_images_already_included_eV": -0.01}}, {"line": "C 1s", "atom": "C3", "which_is": "C in CoCp2, bonded to H and 2 C, and to 2 Co of the surface", "atoms_like_it_with_itself": 1, "bond_lengths_ang": {"H": [1.11], "C": [1.45, 1.45], "surface Co": [2.21, 2.31]}, "height_over_the_clean_face's_outermost_heavy_atom_ang": 1.9, "binding_energy_eV": {"r²SCAN": 284.57, "RPBE": 284.54, "PBEsol": 284.64}, "shifts": [{"from": "free CH4's C bonded to 4 H", "eV": {"r²SCAN": -1.26, "RPBE": -1.51, "PBEsol": -1.1}, "initial-state_part_in_r²SCAN_eV": 2.86, "final-state_part_in_r²SCAN_eV": -4.12}], "in_r²SCAN": {"bader_charge_without_and_with_the_hole_e": [-0.25, -1.23], "species'_gain_of_bader_electrons_with_the_hole": 0.79, "correction_for_the_hole's_images_already_included_eV": -0.01}}, {"line": "C 1s", "atom": "C4", "which_is": "C in CoCp2, bonded to H and 2 C, and to Co of the surface", "atoms_like_it_with_itself": 4, "bond_lengths_ang": {"H": [1.08], "C": [1.4, 1.45], "surface Co": [2.33]}, "height_over_the_clean_face's_outermost_heavy_atom_ang": 2.4, "binding_energy_eV": {"r²SCAN": 283.83, "RPBE": 283.8, "PBEsol": 283.9}, "shifts": [{"from": "free CH4's C bonded to 4 H", "eV": {"r²SCAN": -1.99, "RPBE": -2.25, "PBEsol": -1.84}, "initial-state_part_in_r²SCAN_eV": 2.25, "final-state_part_in_r²SCAN_eV": -4.24}], "in_r²SCAN": {"bader_charge_without_and_with_the_hole_e": [-0.15, -1.26], "species'_gain_of_bader_electrons_with_the_hole": 0.8, "range_of_the_like_atoms'_initial-state_shifts_from_this_one_eV": [-0.01, 0.21], "correction_for_the_hole's_images_already_included_eV": -0.01}}, {"line": "C 1s", "atom": "C5", "which_is": "C in CoCp2, bonded to H, 2 C and Co", "atoms_like_it_with_itself": 2, "bond_lengths_ang": {"H": [1.08], "C": [1.42, 1.43], "Co": [2.12]}, "height_over_the_clean_face's_outermost_heavy_atom_ang": 3.3, "binding_energy_eV": {"r²SCAN": 284.09, "RPBE": 284.05, "PBEsol": 284.13}, "shifts": [{"from": "free CH4's C bonded to 4 H", "eV": {"r²SCAN": -1.74, "RPBE": -2.01, "PBEsol": -1.6}, "initial-state_part_in_r²SCAN_eV": 2.21, "final-state_part_in_r²SCAN_eV": -3.95}], "in_r²SCAN": {"bader_charge_without_and_with_the_hole_e": [-0.21, -1.28], "species'_gain_of_bader_electrons_with_the_hole": 0.82, "correction_for_the_hole's_images_already_included_eV": -0.02}}, {"line": "C 1s", "atom": "C6", "which_is": "C in CoCp2, bonded to H and 2 C", "atoms_like_it_with_itself": 2, "bond_lengths_ang": {"H": [1.08], "C": [1.4, 1.42]}, "height_over_the_clean_face's_outermost_heavy_atom_ang": 3.3, "binding_energy_eV": {"r²SCAN": 284.12, "RPBE": 284.02, "PBEsol": 284.09}, "shifts": [{"from": "free CH4's C bonded to 4 H", "eV": {"r²SCAN": -1.71, "RPBE": -2.04, "PBEsol": -1.64}, "initial-state_part_in_r²SCAN_eV": 2.33, "final-state_part_in_r²SCAN_eV": -4.04}], "in_r²SCAN": {"bader_charge_without_and_with_the_hole_e": [-0.08, -1.25], "species'_gain_of_bader_electrons_with_the_hole": 0.8, "correction_for_the_hole's_images_already_included_eV": -0.02}}, {"line": "Co 2p3/2", "atom": "Co7", "which_is": "surface Co bonded to 9 Co, and to 2 C and Co of the species", "atoms_like_it_with_itself": 2, "bond_lengths_ang": {"Co": "2.42 to 2.56", "species C": [2.26, 2.29], "species Co": [2.66]}, "height_over_the_clean_face's_outermost_heavy_atom_ang": 0.2, "doubt": "The atom has a moment, so its measured line is split by the hole's spin, and this is only about the mean of those parts.", "binding_energy_eV": {"r²SCAN": 778.33, "RPBE": 778.15, "PBEsol": 778.2}, "shifts": [{"from": "the substrate's own line", "eV": {"r²SCAN": -0.09, "RPBE": -0.14, "PBEsol": -0.15}, "initial-state_part_in_r²SCAN_eV": -0.15, "final-state_part_in_r²SCAN_eV": 0.06}], "in_r²SCAN": {"bader_charge_without_and_with_the_hole_e": [0.13, 0.02], "moment_without_and_with_the_hole_muB": [1.77, 0.47], "correction_for_the_hole's_images_already_included_eV": 0.0}}, {"line": "Co 2p3/2", "atom": "Co8", "which_is": "surface Co bonded to H and 9 Co, and to C of the species", "atoms_like_it_with_itself": 1, "bond_lengths_ang": {"H": [1.85], "Co": "2.36 to 2.52", "species C": [2.21]}, "height_over_the_clean_face's_outermost_heavy_atom_ang": 0.0, "doubt": "The atom has a moment, so its measured line is split by the hole's spin, and this is only about the mean of those parts.", "binding_energy_eV": {"r²SCAN": 778.33, "RPBE": 778.17, "PBEsol": 778.22}, "shifts": [{"from": "the substrate's own line", "eV": {"r²SCAN": -0.08, "RPBE": -0.12, "PBEsol": -0.13}, "initial-state_part_in_r²SCAN_eV": -0.14, "final-state_part_in_r²SCAN_eV": 0.06}], "in_r²SCAN": {"bader_charge_without_and_with_the_hole_e": [0.05, -0.05], "moment_without_and_with_the_hole_muB": [1.77, 0.48], "correction_for_the_hole's_images_already_included_eV": 0.0}}, {"line": "Co 2p3/2", "atom": "Co9", "which_is": "surface Co bonded to 9 Co, and to 2 C of the species", "atoms_like_it_with_itself": 1, "bond_lengths_ang": {"Co": "2.45 to 2.52", "species C": [2.33, 2.4]}, "height_over_the_clean_face's_outermost_heavy_atom_ang": 0.1, "doubt": "The atom has a moment, so its measured line is split by the hole's spin, and this is only about the mean of those parts.", "binding_energy_eV": {"r²SCAN": 778.29, "RPBE": 778.09, "PBEsol": 778.15}, "shifts": [{"from": "the substrate's own line", "eV": {"r²SCAN": -0.12, "RPBE": -0.2, "PBEsol": -0.2}, "initial-state_part_in_r²SCAN_eV": -0.1, "final-state_part_in_r²SCAN_eV": -0.02}], "in_r²SCAN": {"bader_charge_without_and_with_the_hole_e": [0.14, 0.02], "moment_without_and_with_the_hole_muB": [1.84, 0.48], "correction_for_the_hole's_images_already_included_eV": 0.0}}, {"line": "Co 2p3/2", "atom": "Co10", "which_is": "surface Co bonded to 9 Co, and to Co of the species", "atoms_like_it_with_itself": 2, "bond_lengths_ang": {"Co": "2.35 to 2.58", "species Co": [2.3]}, "height_over_the_clean_face's_outermost_heavy_atom_ang": -0.1, "doubt": "The atom has a moment, so its measured line is split by the hole's spin, and this is only about the mean of those parts.", "binding_energy_eV": {"r²SCAN": 778.51, "RPBE": 778.33, "PBEsol": 778.37}, "shifts": [{"from": "the substrate's own line", "eV": {"r²SCAN": 0.09, "RPBE": 0.03, "PBEsol": 0.02}, "initial-state_part_in_r²SCAN_eV": 0.07, "final-state_part_in_r²SCAN_eV": 0.02}], "in_r²SCAN": {"bader_charge_without_and_with_the_hole_e": [-0.04, -0.15], "moment_without_and_with_the_hole_muB": [1.86, 0.54], "correction_for_the_hole's_images_already_included_eV": 0.0}}], "agreement_of_the_functionals": {"shifts_whose_sign_they_agree_on": 8, "shifts_whose_sign_they_disagree_on": 0, "other_shifts_within_0.1_eV_of_zero_in_one_or_more": 3, "their_mean_span": "0.26 eV, or 23% of the shifts' mean size"}, "clean_face's_top_atoms'_binding_energies_in_r²SCAN_eV": ["Co bonded to 9 Co, 0.0 Å deep: 778.28", "Co bonded to 12 Co, 1.9 Å deep: 778.47"], "structure": {"about": "In Å, with z along the outward normal. The atoms with lines are numbered, and the rest of the species and the slab's nearest atoms follow.", "cell_ang": [[9.853, 0.0, 0.0], [-4.927, 8.533, 0.0], [0.0, 0.0, 21.0]], "atoms": ["Co1 0.00 0.00 0.00", "C2 2.07 -2.64 0.09", "C3 -2.16 2.48 0.12", "C4 0.82 -3.14 0.64", "C5 1.13 -1.02 1.48", "C6 -0.38 1.93 1.48", "Co7 1.84 -1.10 -1.58", "Co8 -3.07 3.09 -1.80", "Co9 0.59 -3.27 -1.68", "Co10 -0.68 -1.17 -1.86", "C 0.25 -2.13 1.43", "C 2.24 -1.30 0.63", "H 0.45 -4.15 0.61", "H -0.68 -2.23 1.97", "H 1.13 -0.25 2.24", "H 3.20 -0.80 0.70", "H 2.98 -3.29 0.08", "C -2.37 1.15 0.64", "C -1.28 0.83 1.51", "C -0.90 2.95 0.67", "H -3.33 0.65 0.66", "H -1.29 0.03 2.22", "H 0.53 2.01 2.06", "H -0.51 3.95 0.65", "H -3.05 3.15 0.05", "Co 3.08 -3.24 -1.80", "Co 0.70 1.02 -1.89", "Co -1.84 0.95 -1.58", "Co -0.61 -2.59 -3.74", "Co -1.86 -0.40 -3.74", "Co -3.07 1.70 -3.71", "Co -0.59 3.09 -1.67", "Co -1.84 3.85 -3.70", "Co 0.62 -0.45 -3.74", "Co -4.29 3.85 -3.72", "Co -3.09 -1.16 -1.83", "Co -1.87 -3.29 -1.82", "Co 1.82 -2.54 -3.68", "Co 3.09 1.01 -1.83", "Co -0.61 -5.41 -1.84", "Co -4.35 0.97 -1.84", "Co 4.33 -1.13 -1.85", "Co 3.04 -0.44 -3.71", "Co -4.32 -3.28 -1.84", "Co -3.08 -2.56 -3.75", "Co -0.65 1.70 -3.70", "Co -5.54 1.71 -3.76", "Co -1.86 -4.69 -3.75", "Co -3.08 -5.40 -1.83"]}, "run_times": ["the ground state of a slab in VASP, in PBEsol and then RPBE and then r²SCAN (85 atoms): 3,883 s on 16 vCPUs (AMD EPYC).", "a core hole of a slab in VASP, in PBEsol and then RPBE and then r²SCAN, 10 runs (85 atoms): 3,734 to 7,455 s each on 16 vCPUs (AMD EPYC, Intel Xeon)."]}